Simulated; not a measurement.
{"formula": "Mg6AuGa2", "space_group": "Immm", "property": "plasma frequency and Fermi velocity", "method": {"name": "r²SCAN", "program": "The DFT code and BoltzTraP2 26.3.1", "known_error": "In our tests on 28 metals, its plasma frequencies missed the measured ones by 13% in the median and were mostly too high, most of all in the magnets Fe and FeSn, at 1.7 and 2.6 times the measured."}, "notes": ["BoltzTraP2 interpolated the bands from 1178 irreducible k-points. The sums over the Fermi surface are at 300 K, without spin–orbit coupling. The plasma frequency is Drude's, unscreened. All electrons are taken to have one mean free path λ, which isn't calculated. Correlations that make electrons heavier are left out."], "caution": "The crystal's structure or ground state is in some doubt; see the notes after the results.", "values": {"plasma_frequency_eV": 4.62, "rms_fermi_velocity_1e5_m_per_s": 6.59, "resistivity_times_mean_free_path_1e-16_ohm_m2": 16.8, "lowest_plasma_frequency_eV": 4.28, "highest_plasma_frequency_eV": 5.08, "resistivity_times_mean_free_path_along_best_axis_1e-16_ohm_m2": 13.9, "resistivity_times_mean_free_path_along_worst_axis_1e-16_ohm_m2": 19.5}, "structure": {"cell": {"a": 4.577, "b": 6.429, "c": 13.561}, "sites": [["Mg", "4g", 0, 0.2456, 0], ["Mg", "8l", 0, 0.2489, 0.3341], ["Au", "2b", 0, 0.5, 0.5], ["Ga", "4j", 0.5, 0, 0.3336]], "relaxed_in": "r²SCAN", "starting_structure": "a calculated one from the Alexandria database"}, "ground_state": {"method": "r²SCAN", "program": "dft", "energy_above_hull_meV_per_atom": 69, "magnetic_order": "none"}, "notes_on_the_results": {"notes": ["The plasma frequency is 5.08 eV along a, 4.46 along b and 4.28 along c, with a root mean square of 4.62. On their own k-mesh, these sums have 0.42 states per eV and atom at the Fermi level.", "The resistivity times λ is 13.9 × 10⁻¹⁶ Ω m² along a, 18.0 along b and 19.5 along c, with a harmonic mean of 16.8.", "The remaining notes are on the crystal's structure and ground state.", "Another structure of this formula, one from Alexandria in space group P-62m, lies 62 meV per atom below the crystal."]}, "run_times": {"this_property": ["r²SCAN single point with band energies (9 atoms, 240 k-points, bands at 77 k-points): 27 s on 4 vCPUs (Intel Xeon).", "r²SCAN single point with band energies, 6 runs (9 atoms, 240 k-points): from 7 s (bands at 188 k-points) to 88 s (bands at 1,178 k-points) on 16 vCPUs (Intel Xeon), summing to 3.2 min.", "BoltzTraP2, band interpolation and Boltzmann transport, 4 runs (9 atoms): from 6 s (6 bands, 77 irreducible k-points) to 12 s (7 bands, 1,178 irreducible k-points) on 4 vCPUs (AMD EPYC), summing to 34 s.", "Together these used 55 vCPU-minutes."]}}